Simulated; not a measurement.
{"material": "amorphous Sc₀.₇Ba₀.₃O₀.₈₂N₀.₃₅ on AlGaAs₂", "family": "amorphous insulators on silicon, germanium and other cubic channels", "design": {"channel": "AlGaAs2", "host": "Sc", "guest": "Ba", "share": 0.3, "nitrogen": 0.3}, "what": "one cell of amorphous Sc₀.₇Ba₀.₃O₀.₈₂N₀.₃₅", "formula": "Ba14Sc33N17O38", "method": "Quenched from the melt with the learned potential PET-MAD, which also gave the vibrations, and relaxed with its cell in r²SCAN (our DFT code). The gap with vibrations is from one snapshot, so its difference from the gap at rest is noisy. A gap is at Γ. It passes over one filled level for every 20 anions, and up to as many empty ones that are spread over fewer than ten atoms. Our DFT code is version 0.2.0, and VASP is version 6.6.1, in our patched build r10. PET-MAD gives forces in two ways, as the gradient of its energy and by a quicker direct prediction, which needn't agree with it. This cell was quenched with the gradient, and the glasses in the method's own check against measurements with the direct forces. The optical permittivity is from r²SCAN in VASP.", "check_against_measurements": {"summary": "This method failed its check, against internal photoemission from one group on 12 channels and photoemission from seven groups on silicon. Between channels, a change in the insulator's conduction edge over the channel's valence edge was 0.68 eV off (root mean square), where 0.5 was allowed and predicting no change gives 0.70. A change of insulator was 0.69 eV off for electrons, against 0.64, and 0.87 for holes, against 0.92. Without silica, both were about twice as far off as predicting no change. Against internal photoemission, the conduction edges of insulators other than silica lay 0.5 eV too low on silicon, on average, and 0.5 eV too high on germanium. Barriers for holes were 0.7 eV too high on average, and Al₂O₃'s and HfO₂'s on silicon 0.9 to 2.3 eV too high. Nine of the alloy channels weren't compared, SiGe among them. The channel's gap, which the barrier for electrons subtracts, is unchecked, as are the density, the permittivity and the bonds.", "properties": {}}, "caveats": ["By our own rule, a cell is partly crystallised if its cations' strongest Bragg peak is over half a perfect crystal's. Glassy ones have 0.15 to 0.4 of it, and some lie between.", "The hybrid's gaps of these glasses can miss those of real films by about 2 eV either way. Silica's is 9.9 eV against a measured 8.9 (Afanas'ev and Stesmans, 2000)."], "quench_ps": 13.8, "partly_crystallised": false, "density_g_cm3": 4.23, "optical_permittivity_zz": 4.514, "gap_ev": {"r2scan": 2.547, "hse06": 3.223, "dielectric_dependent_pbe0": 3.748, "dielectric_dependent_pbe0_with_vibrations": 3.678}, "cations": {"Ba": {"anions_around": 5.357, "median_bond_angstrom": 2.759}, "Sc": {"anions_around": 4.97, "median_bond_angstrom": 2.096}}, "largest_force_left_ev_angstrom": 0.061, "structure_from_learned_potential": {"lattice_angstrom": [[11.891, 0.0, 0.0], [0.0, 11.891, 0.0], [0.0, 0.0, 11.891]], "sites_fractional": [["Ba", 0.8037, 0.3601, 0.1159], ["O", 0.0186, 0.3804, 0.9675], ["Sc", 0.6058, 0.4112, 0.7733], ["Sc", 0.7221, 0.7636, 0.4556], ["Sc", 0.1846, 0.7444, 0.3287], ["O", 0.8037, 0.1656, 0.1844], ["N", 0.5414, 0.3009, 0.9769], ["Sc", 0.1542, 0.3064, 0.0474], ["O", 0.6003, 0.5878, 0.7574], ["O", 0.7686, 0.7157, 0.2915], ["N", 0.4183, 0.4248, 0.7606], ["Ba", 0.1554, 0.3965, 0.3379], ["O", 0.211, 0.8783, 0.8209], ["N", 0.0192, 0.7082, 0.2809], ["O", 0.4879, 0.3091, 0.316], ["Sc", 0.9721, 0.9206, 0.5625], ["Sc", 0.5009, 0.1787, 0.4181], ["Sc", 0.346, 0.8663, 0.1478], ["Ba", 0.8283, 0.6134, 0.7614], ["Ba", 0.1787, 0.0687, 0.3584], ["N", 0.6209, 0.1246, 0.5303], ["Sc", 0.5497, 0.4616, 0.3227], ["O", 0.9917, 0.9765, 0.3865], ["O", 0.3419, 0.9662, 0.9999], ["Sc", 0.8904, 0.5886, 0.2964], ["O", 0.2655, 0.4651, 0.5612], ["N", 0.9203, 0.7676, 0.9358], ["O", 0.0051, 0.2451, 0.7207], ["Sc", 0.8426, 0.742, 0.0938], ["Ba", 0.1981, 0.1671, 0.6477], ["N", 0.4598, 0.7941, 0.8376], ["Sc", 0.5019, 0.8294, 0.6611], ["Sc", 0.2355, 0.0586, 0.8996], ["Ba", 0.6612, 0.9995, 0.1818], ["Sc", 0.9135, 0.3506, 0.838], ["Sc", 0.6599, 0.1967, 0.907], ["O", 0.2721, 0.5956, 0.3293], ["Ba", 0.5981, 0.545, 0.9979], ["Ba", 0.7175, 0.8623, 0.868], ["N", 0.0391, 0.8072, 0.68], ["Sc", 0.3048, 0.7743, 0.9174], ["O", 0.4641, 0.0575, 0.3166], ["N", 0.9454, 0.463, 0.4236], ["Ba", 0.079, 0.6001, 0.0504], ["O", 0.6791, 0.7383, 0.0645], ["O", 0.7381, 0.9343, 0.4185], ["N", 0.2401, 0.4361, 0.1224], ["O", 0.7173, 0.4448, 0.3149], ["Sc", 0.4217, 0.269, 0.855], ["Sc", 0.4888, 0.0963, 0.6547], ["Sc", 0.3359, 0.5737, 0.1695], ["O", 0.6108, 0.0339, 0.9629], ["N", 0.7581, 0.4156, 0.8611], ["Sc", 0.0375, 0.8553, 0.8401], ["Sc", 0.425, 0.6104, 0.7739], ["Sc", 0.9847, 0.3445, 0.5681], ["O", 0.0923, 0.2486, 0.4851], ["O", 0.5555, 0.7497, 0.4012], ["N", 0.2851, 0.8812, 0.3058], ["Sc", 0.9338, 0.1059, 0.7755], ["Ba", 0.1872, 0.4441, 0.7907], ["N", 0.576, 0.2206, 0.7573], ["N", 0.6211, 0.4041, 0.5948], ["O", 0.5782, 0.9725, 0.7291], ["Sc", 0.6898, 0.2451, 0.6246], ["Sc", 0.4251, 0.3844, 0.5882], ["O", 0.2701, 0.6299, 0.8391], ["O", 0.2124, 0.7319, 0.5064], ["Sc", 0.7768, 0.4396, 0.4695], ["O", 0.1417, 0.9842, 0.5732], ["Ba", 0.0245, 0.6306, 0.548], ["Ba", 0.4061, 0.2362, 0.135], ["O", 0.8772, 0.5685, 0.132], ["Ba", 0.9608, 0.0697, 0.0819], ["N", 0.2565, 0.2286, 0.9242], ["Sc", 0.1994, 0.8469, 0.6414], ["O", 0.8945, 0.7874, 0.4857], ["O", 0.3736, 0.0778, 0.7906], ["O", 0.4729, 0.5116, 0.4687], ["Sc", 0.9124, 0.8448, 0.3206], ["O", 0.5009, 0.851, 0.2074], ["O", 0.4261, 0.9375, 0.5552], ["Sc", 0.7025, 0.9749, 0.5817], ["O", 0.3947, 0.217, 0.5514], ["O", 0.8595, 0.8982, 0.1656], ["O", 0.1247, 0.1956, 0.1717], ["N", 0.8532, 0.015, 0.6542], ["Sc", 0.589, 0.5838, 0.5801], ["O", 0.0546, 0.0309, 0.8725], ["N", 0.2801, 0.7211, 0.0869], ["Ba", 0.8495, 0.1383, 0.3895], ["O", 0.9749, 0.4655, 0.7054], ["O", 0.8405, 0.1831, 0.8906], ["Sc", 0.328, 0.6028, 0.492], ["O", 0.8313, 0.2903, 0.544], ["O", 0.6626, 0.7997, 0.6177], ["N", 0.5115, 0.5672, 0.1944], ["Sc", 0.4762, 0.9692, 0.8814], ["O", 0.7442, 0.5993, 0.5217], ["Sc", 0.5962, 0.715, 0.2304], ["Sc", 0.4431, 0.8952, 0.379], ["O", 0.4311, 0.6723, 0.6195]]}, "structure_after_r2scan": {"lattice_angstrom": [[11.844, -0.244, 0.019], [-0.244, 12.064, 0.222], [0.019, 0.222, 11.691]], "sites_fractional": [["Ba", 0.7894, 0.3594, 0.1153], ["O", 0.0133, 0.3731, 0.9723], ["Sc", 0.6032, 0.4042, 0.7873], ["Sc", 0.7249, 0.7682, 0.4622], ["Sc", 0.1859, 0.7367, 0.3105], ["O", 0.8099, 0.1701, 0.1865], ["N", 0.5397, 0.2913, 0.9744], ["Sc", 0.1552, 0.3081, 0.0478], ["O", 0.5991, 0.5783, 0.7689], ["O", 0.7691, 0.7247, 0.2943], ["N", 0.4129, 0.4153, 0.7603], ["Ba", 0.1509, 0.3942, 0.3323], ["O", 0.2151, 0.8747, 0.8195], ["N", 0.0135, 0.711, 0.2693], ["O", 0.5014, 0.3101, 0.3067], ["Sc", 0.9784, 0.9201, 0.5603], ["Sc", 0.5038, 0.1805, 0.4147], ["Sc", 0.3503, 0.8669, 0.1454], ["Ba", 0.832, 0.6157, 0.7588], ["Ba", 0.1925, 0.0655, 0.357], ["N", 0.6203, 0.1243, 0.5296], ["Sc", 0.5489, 0.4669, 0.3196], ["O", 0.9985, 0.9788, 0.3821], ["O", 0.3425, 0.969, 0.0017], ["Sc", 0.8771, 0.5905, 0.2922], ["O", 0.2609, 0.4566, 0.5581], ["N", 0.9191, 0.7644, 0.9286], ["O", 0.0084, 0.2509, 0.7216], ["Sc", 0.8523, 0.7534, 0.0934], ["Ba", 0.1926, 0.1724, 0.6409], ["N", 0.4596, 0.7879, 0.8445], ["Sc", 0.5004, 0.8208, 0.6654], ["Sc", 0.2348, 0.0533, 0.898], ["Ba", 0.6726, 0.9974, 0.1887], ["Sc", 0.9099, 0.3471, 0.8376], ["Sc", 0.6574, 0.1895, 0.9091], ["O", 0.2696, 0.591, 0.3247], ["Ba", 0.6337, 0.5681, 0.0062], ["Ba", 0.7247, 0.872, 0.8649], ["N", 0.0479, 0.8044, 0.6729], ["Sc", 0.3001, 0.7646, 0.9167], ["O", 0.4554, 0.0571, 0.3245], ["N", 0.9418, 0.4683, 0.4223], ["Ba", 0.0702, 0.5938, 0.0425], ["O", 0.6847, 0.7592, 0.0712], ["O", 0.74, 0.9373, 0.4198], ["N", 0.2384, 0.4407, 0.1135], ["O", 0.7175, 0.4673, 0.3187], ["Sc", 0.4162, 0.2587, 0.8546], ["Sc", 0.484, 0.0931, 0.6543], ["Sc", 0.3358, 0.5757, 0.1634], ["O", 0.6098, 0.0287, 0.9631], ["N", 0.758, 0.4092, 0.8676], ["Sc", 0.0399, 0.8567, 0.8312], ["Sc", 0.4252, 0.5979, 0.7849], ["Sc", 0.9837, 0.3521, 0.5677], ["O", 0.0739, 0.2466, 0.4808], ["O", 0.5555, 0.7475, 0.4109], ["N", 0.2826, 0.88, 0.3015], ["Sc", 0.9347, 0.1077, 0.773], ["Ba", 0.1849, 0.4363, 0.7878], ["N", 0.5713, 0.2133, 0.7581], ["N", 0.6158, 0.4055, 0.5977], ["O", 0.571, 0.9694, 0.726], ["Sc", 0.6814, 0.2497, 0.624], ["Sc", 0.4228, 0.3811, 0.5868], ["O", 0.269, 0.6195, 0.8478], ["O", 0.2197, 0.7292, 0.4993], ["Sc", 0.7749, 0.447, 0.4772], ["O", 0.1493, 0.9879, 0.5688], ["Ba", 0.0262, 0.6353, 0.5424], ["Ba", 0.4011, 0.228, 0.1365], ["O", 0.8586, 0.5749, 0.1239], ["Ba", 0.9681, 0.0846, 0.0814], ["N", 0.252, 0.2199, 0.929], ["Sc", 0.2133, 0.8514, 0.6301], ["O", 0.8977, 0.7895, 0.4846], ["O", 0.3701, 0.0782, 0.79], ["O", 0.4709, 0.5114, 0.4663], ["Sc", 0.9193, 0.847, 0.3169], ["O", 0.5017, 0.8551, 0.215], ["O", 0.4035, 0.9168, 0.5639], ["Sc", 0.7046, 0.9779, 0.5816], ["O", 0.395, 0.2147, 0.546], ["O", 0.8714, 0.9083, 0.1587], ["O", 0.1302, 0.2061, 0.1846], ["N", 0.8602, 0.0081, 0.6557], ["Sc", 0.5863, 0.5799, 0.5841], ["O", 0.0553, 0.0285, 0.8644], ["N", 0.2709, 0.7233, 0.0955], ["Ba", 0.8711, 0.1471, 0.3958], ["O", 0.9726, 0.467, 0.7058], ["O", 0.8366, 0.1767, 0.8857], ["Sc", 0.327, 0.5996, 0.49], ["O", 0.8278, 0.2963, 0.5506], ["O", 0.6654, 0.8046, 0.6251], ["N", 0.5126, 0.5763, 0.1901], ["Sc", 0.4747, 0.9644, 0.8823], ["O", 0.7456, 0.6033, 0.5319], ["Sc", 0.5964, 0.7227, 0.2357], ["Sc", 0.4369, 0.8924, 0.3826], ["O", 0.4313, 0.6606, 0.6268]]}, "run_times": ["r²SCAN and HSE06 on the channel's crystal in our DFT code (8 atoms): 41 s on 16 vCPUs (AMD EPYC).", "melt and quench of the insulator on the channel with PET-MAD, 10 runs (229 atoms): 680 to 1,162 s each on 16 vCPUs (AMD EPYC, Intel Xeon).", "r²SCAN relaxation of the stack in our DFT code, 10 runs (229 atoms): 217 to 605 s each on 16 vCPUs (AMD EPYC, Intel Xeon).", "melt, quench and vibrations of the glass with PET-MAD, on its energy's gradient, 6 runs (102 atoms): 3,028 to 4,503 s each on 4 vCPUs (AMD EPYC).", "r²SCAN relaxation of the glass in our DFT code, 6 runs (102 atoms): 154 to 413 s each on 16 vCPUs (AMD EPYC).", "levels of the glass in our DFT code, once with HSE06 and twice with dielectric-dependent PBE0, 6 runs (102 atoms): 283 to 352 s each on 16 vCPUs (AMD EPYC)."]}